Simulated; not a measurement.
{"material": "amorphous Ga₀.₆Si₀.₄O₁.₇ on GaN", "family": "amorphous insulators on GaN and silicon carbide", "design": {"channel": "GaN", "host": "Ga", "guest": "Si", "share": 0.4, "nitrogen": 0}, "what": "one periodic stack of amorphous Ga₀.₆Si₀.₄O₁.₇ and GaN(0001), with two interfaces", "formula": "Ga148H18N120O89Si19", "method": "Quenched from the melt with the learned potential PET-MAD, and partly relaxed in r²SCAN with the channel's inner planes held. The barriers use this stack's line-up, HSE06 edges for the channel, and dielectric-dependent PBE0 edges for the vibrating glass. The channel is two mirrored halves, whose backs are capped with hydrogen and face each other across a gap.", "check_against_measurements": {"summary": "Barriers for holes were compared with 18 photoemission values from three groups, mostly of simple oxides on GaN. A change of insulator within one group's values was 0.63 eV off, against 1.03 eV for predicting no change, but among the metal oxides alone it was hardly better than predicting no change. Barriers for electrons failed the same check (1.6 eV off, no better than no change), and oxynitrides, the interface's own dipole and the other properties are unchecked.", "properties": {"barrier for holes": {"bar": "missed, with an error in a change of 0.63 eV, where 0.5 was allowed and predicting no change gives 1.03", "least_change_taken_as_resolved": "0.65 eV"}}, "failed": {"barrier for electrons": "an error in a change of 1.63 eV, against a bar of 0.50 and 1.60 for predicting no change"}}, "known_limit": "Against 12 measured cases on GaN and SiC, ten of this method's conduction edges were within about 0.8 eV, as often high as low. MgO's was about 3 eV too low, and that of an oxide of Al and Ti 1.5 eV too high. So a change in the barrier for electrons between insulators was no better than predicting none.", "caveats": ["By our own rule, a cell is partly crystallised if its cations' strongest Bragg peak is over half a perfect crystal's. Glassy ones have 0.15 to 0.4 of it, and some lie between.", "The hybrid's gaps of these glasses can miss those of real films by about 2 eV either way. Silica's is 9.9 eV against a measured 8.9 (Afanas'ev and Stesmans, 2000), and MgO's barriers on GaN are 2.3 eV for holes and 0.1 for electrons, against a measured 1.2 and 2.8 (Supardan and colleagues, 2019)."], "against_photoemission": "This very pair wasn't compared. In the check's Ga₂O₃ on GaN, the insulator's conduction edge over the channel's valence edge is 0.38 eV below one group's measured value, and the barrier for holes is within 0.1 eV of one group's measured value. This design may miss by another amount.", "quench_ps": 13.8, "partly_crystallised": false, "strongest_bragg_peak_of_the_cations": 0.215, "barriers_ev": {"electrons": 1.751, "holes": 1.481}, "r2scan_gap_at_one_k_point_ev": 1.981, "largest_force_left_ev_angstrom": 0.054, "structure_from_learned_potential": {"lattice_angstrom": [[9.567, 5.524, 0.0], [-9.567, 5.524, 0.0], [0.0, 0.0, 48.762]], "sites_fractional": [["Ga", 0.9947, 0.4929, 0.5751], ["Ga", 0.1562, 0.8211, 0.5777], ["Ga", 0.0012, 0.9994, 0.5728], ["Ga", 0.1658, 0.332, 0.5763], ["Ga", 0.3327, 0.664, 0.5763], ["Ga", 0.3357, 0.1604, 0.5748], ["Ga", 0.486, 0.484, 0.5791], ["Ga", 0.6621, 0.8287, 0.5739], ["Ga", 0.5005, 0.0002, 0.574], ["Ga", 0.6652, 0.3357, 0.5728], ["Ga", 0.8268, 0.6671, 0.5763], ["Ga", 0.8355, 0.1645, 0.575], ["N", 0.1638, 0.6597, 0.5632], ["N", 0.3268, 0.9874, 0.5629], ["N", 0.1704, 0.1675, 0.5626], ["N", 0.3292, 0.4976, 0.5628], ["N", 0.4972, 0.8321, 0.5623], ["N", 0.4965, 0.3292, 0.5611], ["N", 0.6535, 0.6566, 0.5633], ["N", 0.8306, 0.9961, 0.5612], ["N", 0.6688, 0.1677, 0.5619], ["N", 0.8339, 0.5039, 0.5625], ["N", 0.9972, 0.8295, 0.5621], ["N", 0.9984, 0.3289, 0.5617], ["Ga", 0.1668, 0.666, 0.5228], ["Ga", 0.3317, 0.9977, 0.5225], ["Ga", 0.1679, 0.1678, 0.5223], ["Ga", 0.3334, 0.4997, 0.5229], ["Ga", 0.4993, 0.8327, 0.5221], ["Ga", 0.4991, 0.3338, 0.5219], ["Ga", 0.6641, 0.6641, 0.5229], ["Ga", 0.8328, 0.9997, 0.5216], ["Ga", 0.6675, 0.167, 0.5219], ["Ga", 0.8341, 0.5014, 0.5222], ["Ga", 0.9999, 0.8321, 0.5223], ["Ga", 0.0002, 0.3328, 0.522], ["N", 0.0, 0.5, 0.509], ["N", 0.1667, 0.8333, 0.509], ["N", 0.0, 0.0, 0.509], ["N", 0.1667, 0.3333, 0.509], ["N", 0.3333, 0.6667, 0.509], ["N", 0.3333, 0.1667, 0.509], ["N", 0.5, 0.5, 0.509], ["N", 0.6667, 0.8333, 0.509], ["N", 0.5, 0.0, 0.509], ["N", 0.6667, 0.3333, 0.509], ["N", 0.8333, 0.6667, 0.509], ["N", 0.8333, 0.1667, 0.509], ["Ga", 0.0, 0.5, 0.4689], ["Ga", 0.1667, 0.8333, 0.4689], ["Ga", 0.0, 0.0, 0.4689], ["Ga", 0.1667, 0.3333, 0.4689], ["Ga", 0.3333, 0.6667, 0.4689], ["Ga", 0.3333, 0.1667, 0.4689], ["Ga", 0.5, 0.5, 0.4689], ["Ga", 0.6667, 0.8333, 0.4689], ["Ga", 0.5, 0.0, 0.4689], ["Ga", 0.6667, 0.3333, 0.4689], ["Ga", 0.8333, 0.6667, 0.4689], ["Ga", 0.8333, 0.1667, 0.4689], ["N", 0.1667, 0.6667, 0.4557], ["N", 0.3333, 1.0, 0.4557], ["N", 0.1667, 0.1667, 0.4557], ["N", 0.3333, 0.5, 0.4557], ["N", 0.5, 0.8333, 0.4557], ["N", 0.5, 0.3333, 0.4557], ["N", 0.6667, 0.6667, 0.4557], ["N", 0.8333, 1.0, 0.4557], ["N", 0.6667, 0.1667, 0.4557], ["N", 0.8333, 0.5, 0.4557], ["N", 0.0, 0.8333, 0.4557], ["N", 1.0, 0.3333, 0.4557], ["Ga", 0.1667, 0.6667, 0.4156], ["Ga", 0.3333, 1.0, 0.4156], ["Ga", 0.1667, 0.1667, 0.4156], ["Ga", 0.3333, 0.5, 0.4156], ["Ga", 0.5, 0.8333, 0.4156], ["Ga", 0.5, 0.3333, 0.4156], ["Ga", 0.6667, 0.6667, 0.4156], ["Ga", 0.8333, 1.0, 0.4156], ["Ga", 0.6667, 0.1667, 0.4156], ["Ga", 0.8333, 0.5, 0.4156], ["Ga", 0.0, 0.8333, 0.4156], ["Ga", 1.0, 0.3333, 0.4156], ["N", 0.0, 0.5, 0.4025], ["N", 0.1667, 0.8333, 0.4025], ["N", 0.0, 0.0, 0.4025], ["N", 0.1667, 0.3333, 0.4025], ["N", 0.3333, 0.6667, 0.4025], ["N", 0.3333, 0.1667, 0.4025], ["N", 0.5, 0.5, 0.4025], ["N", 0.6667, 0.8333, 0.4025], ["N", 0.5, 0.0, 0.4025], ["N", 0.6667, 0.3333, 0.4025], ["N", 0.8333, 0.6667, 0.4025], ["N", 0.8333, 0.1667, 0.4025], ["Ga", 0.0, 0.5, 0.3624], ["Ga", 0.1667, 0.8333, 0.3624], ["Ga", 0.0, 0.0, 0.3624], ["Ga", 0.1667, 0.3333, 0.3624], ["Ga", 0.3333, 0.6667, 0.3624], ["Ga", 0.3333, 0.1667, 0.3624], ["Ga", 0.5, 0.5, 0.3624], ["Ga", 0.6667, 0.8333, 0.3624], ["Ga", 0.5, 0.0, 0.3624], ["Ga", 0.6667, 0.3333, 0.3624], ["Ga", 0.8333, 0.6667, 0.3624], ["Ga", 0.8333, 0.1667, 0.3624], ["N", 0.1667, 0.6667, 0.3492], ["N", 0.3333, 1.0, 0.3492], ["N", 0.1667, 0.1667, 0.3492], ["N", 0.3333, 0.5, 0.3492], ["N", 0.5, 0.8333, 0.3492], ["N", 0.5, 0.3333, 0.3492], ["N", 0.6667, 0.6667, 0.3492], ["N", 0.8333, 1.0, 0.3492], ["N", 0.6667, 0.1667, 0.3492], ["N", 0.8333, 0.5, 0.3492], ["N", 0.0, 0.8333, 0.3492], ["N", 1.0, 0.3333, 0.3492], ["H", 0.3333, 1.0, 0.3283], ["H", 0.1667, 0.1667, 0.3283], ["H", 0.3333, 0.5, 0.3283], ["H", 0.5, 0.8333, 0.3283], ["H", 0.6667, 0.6667, 0.3283], ["H", 0.6667, 0.1667, 0.3283], ["H", 0.8333, 0.5, 0.3283], ["H", 0.0, 0.8333, 0.3283], ["H", 1.0, 0.3333, 0.3283], ["Ga", 0.0107, 0.5019, 0.0001], ["Ga", 0.1611, 0.8374, 0.9989], ["Ga", 0.9995, 0.9997, 0.9985], ["Ga", 0.1677, 0.3349, 0.9992], ["Ga", 0.323, 0.6699, 0.998], ["Ga", 0.3323, 0.1658, 0.0053], ["Ga", 0.5015, 0.5073, 0.9984], ["Ga", 0.6668, 0.8366, 0.0014], ["Ga", 0.488, 0.977, 0.0008], ["Ga", 0.6698, 0.3306, 0.9997], ["Ga", 0.832, 0.6674, 0.9998], ["Ga", 0.8361, 0.1702, 0.0025], ["N", 0.1658, 0.6772, 0.0138], ["N", 0.3345, 0.9998, 0.0129], ["N", 0.1647, 0.1627, 0.0133], ["N", 0.3342, 0.5053, 0.0114], ["N", 0.5002, 0.8246, 0.0156], ["N", 0.5013, 0.3365, 0.0113], ["N", 0.668, 0.669, 0.0131], ["N", 0.8357, 0.0011, 0.0136], ["N", 0.6582, 0.156, 0.012], ["N", 0.8377, 0.5013, 0.0118], ["N", 0.9929, 0.833, 0.0135], ["N", 0.001, 0.3324, 0.0151], ["Ga", 0.1671, 0.6682, 0.0532], ["Ga", 0.3332, 0.9982, 0.0537], ["Ga", 0.1644, 0.1658, 0.0536], ["Ga", 0.3336, 0.5018, 0.0522], ["Ga", 0.5001, 0.8318, 0.0543], ["Ga", 0.5016, 0.3355, 0.0532], ["Ga", 0.6673, 0.6675, 0.0532], ["Ga", 0.834, 0.9997, 0.0534], ["Ga", 0.6653, 0.1647, 0.0529], ["Ga", 0.8354, 0.5012, 0.0526], ["Ga", 0.999, 0.8334, 0.0531], ["Ga", 0.0006, 0.3337, 0.054], ["N", 0.0, 0.5, 0.0664], ["N", 0.1667, 0.8333, 0.0664], ["N", 0.0, 0.0, 0.0664], ["N", 0.1667, 0.3333, 0.0664], ["N", 0.3333, 0.6667, 0.0664], ["N", 0.3333, 0.1667, 0.0664], ["N", 0.5, 0.5, 0.0664], ["N", 0.6667, 0.8333, 0.0664], ["N", 0.5, 0.0, 0.0664], ["N", 0.6667, 0.3333, 0.0664], ["N", 0.8333, 0.6667, 0.0664], ["N", 0.8333, 0.1667, 0.0664], ["Ga", 0.0, 0.5, 0.1065], ["Ga", 0.1667, 0.8333, 0.1065], ["Ga", 0.0, 0.0, 0.1065], ["Ga", 0.1667, 0.3333, 0.1065], ["Ga", 0.3333, 0.6667, 0.1065], ["Ga", 0.3333, 0.1667, 0.1065], ["Ga", 0.5, 0.5, 0.1065], ["Ga", 0.6667, 0.8333, 0.1065], ["Ga", 0.5, 0.0, 0.1065], ["Ga", 0.6667, 0.3333, 0.1065], ["Ga", 0.8333, 0.6667, 0.1065], ["Ga", 0.8333, 0.1667, 0.1065], ["N", 0.1667, 0.6667, 0.1197], ["N", 0.3333, 1.0, 0.1197], ["N", 0.1667, 0.1667, 0.1197], ["N", 0.3333, 0.5, 0.1197], ["N", 0.5, 0.8333, 0.1197], ["N", 0.5, 0.3333, 0.1197], ["N", 0.6667, 0.6667, 0.1197], ["N", 0.8333, 1.0, 0.1197], ["N", 0.6667, 0.1667, 0.1197], ["N", 0.8333, 0.5, 0.1197], ["N", 0.0, 0.8333, 0.1197], ["N", 1.0, 0.3333, 0.1197], ["Ga", 0.1667, 0.6667, 0.1598], ["Ga", 0.3333, 1.0, 0.1598], ["Ga", 0.1667, 0.1667, 0.1598], ["Ga", 0.3333, 0.5, 0.1598], ["Ga", 0.5, 0.8333, 0.1598], ["Ga", 0.5, 0.3333, 0.1598], ["Ga", 0.6667, 0.6667, 0.1598], ["Ga", 0.8333, 1.0, 0.1598], ["Ga", 0.6667, 0.1667, 0.1598], ["Ga", 0.8333, 0.5, 0.1598], ["Ga", 0.0, 0.8333, 0.1598], ["Ga", 1.0, 0.3333, 0.1598], ["N", 0.0, 0.5, 0.1729], ["N", 0.1667, 0.8333, 0.1729], ["N", 0.0, 0.0, 0.1729], ["N", 0.1667, 0.3333, 0.1729], ["N", 0.3333, 0.6667, 0.1729], ["N", 0.3333, 0.1667, 0.1729], ["N", 0.5, 0.5, 0.1729], ["N", 0.6667, 0.8333, 0.1729], ["N", 0.5, 0.0, 0.1729], ["N", 0.6667, 0.3333, 0.1729], ["N", 0.8333, 0.6667, 0.1729], ["N", 0.8333, 0.1667, 0.1729], ["Ga", 0.0, 0.5, 0.2131], ["Ga", 0.1667, 0.8333, 0.2131], ["Ga", 0.0, 0.0, 0.2131], ["Ga", 0.1667, 0.3333, 0.2131], ["Ga", 0.3333, 0.6667, 0.2131], ["Ga", 0.3333, 0.1667, 0.2131], ["Ga", 0.5, 0.5, 0.2131], ["Ga", 0.6667, 0.8333, 0.2131], ["Ga", 0.5, 0.0, 0.2131], ["Ga", 0.6667, 0.3333, 0.2131], ["Ga", 0.8333, 0.6667, 0.2131], ["Ga", 0.8333, 0.1667, 0.2131], ["N", 0.1667, 0.6667, 0.2262], ["N", 0.3333, 1.0, 0.2262], ["N", 0.1667, 0.1667, 0.2262], ["N", 0.3333, 0.5, 0.2262], ["N", 0.5, 0.8333, 0.2262], ["N", 0.5, 0.3333, 0.2262], ["N", 0.6667, 0.6667, 0.2262], ["N", 0.8333, 1.0, 0.2262], ["N", 0.6667, 0.1667, 0.2262], ["N", 0.8333, 0.5, 0.2262], ["N", 0.0, 0.8333, 0.2262], ["N", 1.0, 0.3333, 0.2262], ["H", 0.3333, 1.0, 0.2471], ["H", 0.1667, 0.1667, 0.2471], ["H", 0.3333, 0.5, 0.2471], ["H", 0.5, 0.8333, 0.2471], ["H", 0.6667, 0.6667, 0.2471], ["H", 0.6667, 0.1667, 0.2471], ["H", 0.8333, 0.5, 0.2471], ["H", 0.0, 0.8333, 0.2471], ["H", 1.0, 0.3333, 0.2471], ["O", 0.0541, 0.6309, 0.7141], ["O", 0.7158, 0.2599, 0.6528], ["O", 0.1777, 0.0172, 0.772], ["O", 0.3137, 0.6006, 0.7215], ["O", 0.2609, 0.0657, 0.7057], ["O", 0.5464, 0.1008, 0.6962], ["Ga", 0.9232, 0.3595, 0.8392], ["O", 0.6278, 0.7733, 0.8667], ["O", 0.2956, 0.5497, 0.8606], ["O", 0.2957, 0.796, 0.8536], ["O", 0.6799, 0.7213, 0.9196], ["Si", 0.436, 0.4104, 0.7192], ["O", 0.6536, 0.3495, 0.6103], ["O", 0.8617, 0.9996, 0.7671], ["O", 0.7246, 0.7756, 0.8178], ["O", 0.0629, 0.1439, 0.7205], ["O", 0.8541, 0.5012, 0.7521], ["O", 0.7343, 0.2739, 0.9135], ["O", 0.6715, 0.4786, 0.9255], ["Si", 0.6307, 0.8312, 0.8351], ["O", 0.7943, 0.0956, 0.7048], ["Ga", 0.22, 0.6831, 0.7342], ["O", 0.4803, 0.7606, 0.821], ["O", 0.8295, 0.1324, 0.6141], ["O", 0.1069, 0.7593, 0.6132], ["O", 0.5328, 0.3444, 0.713], ["O", 0.7367, 0.2536, 0.8386], ["O", 0.5505, 0.0294, 0.9318], ["O", 0.173, 0.6531, 0.9088], ["Si", 0.7539, 0.3969, 0.9341], ["Ga", 0.3392, 0.2682, 0.6341], ["O", 0.478, 0.0556, 0.8429], ["Ga", 0.8743, 0.0364, 0.7313], ["O", 0.1128, 0.1085, 0.817], ["Si", 0.3296, 0.6908, 0.6448], ["Ga", 0.4381, 0.1849, 0.6937], ["O", 0.7016, 0.3318, 0.9638], ["Ga", 0.0089, 0.1351, 0.635], ["O", 0.945, 0.505, 0.8789], ["O", 0.8751, 0.1776, 0.965], ["Ga", 0.4514, 0.9152, 0.688], ["Ga", 0.74, 0.216, 0.6886], ["O", 0.0105, 0.0078, 0.8704], ["O", 0.9096, 0.5831, 0.652], ["Ga", 0.2958, 0.6947, 0.8816], ["O", 0.1433, 0.9041, 0.9662], ["Si", 0.0693, 0.9058, 0.8778], ["O", 0.8479, 0.3746, 0.7062], ["Ga", 0.9968, 0.8505, 0.9439], ["O", 0.0199, 0.8455, 0.9086], ["Si", 0.5677, 0.6963, 0.8957], ["O", 0.3021, 0.4623, 0.7954], ["Ga", 0.1378, 0.2428, 0.6867], ["O", 0.961, 0.5332, 0.8282], ["O", 0.242, 0.9577, 0.8183], ["O", 0.8001, 0.6802, 0.613], ["Ga", 0.4166, 0.3925, 0.7868], ["O", 0.6691, 0.8971, 0.9633], ["O", 0.0481, 0.8616, 0.7323], ["O", 0.4624, 0.7529, 0.9077], ["O", 0.1533, 0.6022, 0.6489], ["O", 0.3793, 0.2259, 0.8004], ["O", 0.3754, 0.8457, 0.6545], ["Ga", 0.732, 0.6909, 0.72], ["O", 0.2644, 0.2886, 0.8686], ["Ga", 0.6564, 0.5752, 0.8295], ["O", 0.6917, 0.9962, 0.8336], ["Si", 0.9219, 0.5984, 0.8544], ["Ga", 0.7739, 0.5704, 0.7732], ["O", 0.6532, 0.9934, 0.6573], ["O", 0.9957, 0.9972, 0.6103], ["O", 0.3806, 0.6122, 0.6668], ["Si", 0.3688, 0.449, 0.8671], ["Si", 0.6817, 0.1093, 0.9111], ["O", 0.8245, 0.6918, 0.96], ["Ga", 0.84, 0.8443, 0.6262], ["O", 0.2399, 0.9849, 0.8724], ["O", 0.3812, 0.8176, 0.9709], ["O", 0.8056, 0.8703, 0.7099], ["O", 0.8058, 0.5967, 0.7055], ["Ga", 0.8156, 0.8356, 0.7824], ["O", 0.6737, 0.8625, 0.6128], ["Ga", 0.5376, 0.1842, 0.6303], ["Si", 0.0211, 0.5138, 0.9082], ["Si", 0.8847, 0.5214, 0.719], ["O", 0.1111, 0.8256, 0.6655], ["O", 0.115, 0.5064, 0.9704], ["O", 0.1721, 0.2884, 0.9637], ["Si", 0.4323, 0.6475, 0.6987], ["O", 0.7096, 0.6858, 0.7572], ["O", 0.3555, 0.6697, 0.6136], ["Ga", 0.1583, 0.0591, 0.7354], ["O", 0.8749, 0.9581, 0.656], ["Ga", 0.0674, 0.4114, 0.6362], ["O", 0.1749, 0.1744, 0.6544], ["O", 0.4571, 0.2384, 0.6578], ["Ga", 0.7408, 0.938, 0.6822], ["O", 0.7599, 0.5594, 0.8551], ["O", 0.543, 0.5557, 0.9622], ["O", 0.3038, 0.8464, 0.7122], ["Ga", 0.4919, 0.8523, 0.9411], ["O", 0.5533, 0.033, 0.6125], ["O", 0.4724, 0.5017, 0.8399], ["Si", 0.3129, 0.9472, 0.8471], ["O", 0.5437, 0.8174, 0.6984], ["O", 0.6446, 0.0638, 0.8801], ["O", 0.9232, 0.7466, 0.7878], ["Ga", 0.1353, 0.8353, 0.7018], ["Ga", 0.0893, 0.8135, 0.7683], ["O", 0.9504, 0.4336, 0.612], ["O", 0.0368, 0.3768, 0.9134], ["O", 0.3625, 0.1407, 0.6114], ["Ga", 0.0939, 0.1707, 0.8507], ["Si", 0.6779, 0.0055, 0.6249], ["O", 0.5341, 0.584, 0.7094], ["Si", 0.6736, 0.6063, 0.9418], ["O", 0.9385, 0.979, 0.9589], ["O", 0.1902, 0.7289, 0.7677], ["O", 0.3879, 0.3832, 0.7501], ["Si", 0.8211, 0.0244, 0.9505], ["O", 0.9198, 0.5153, 0.9327], ["O", 0.7923, 0.0527, 0.9195], ["O", 0.415, 0.4242, 0.6134], ["O", 0.0149, 0.2777, 0.664], ["O", 0.0249, 0.2868, 0.8474], ["Ga", 0.8045, 0.4273, 0.6336], ["Ga", 0.0691, 0.3529, 0.9482], ["Si", 0.6378, 0.0964, 0.8479], ["O", 0.3118, 0.3679, 0.6973], ["O", 0.1212, 0.31, 0.6137], ["O", 0.0137, 0.7643, 0.8588], ["Si", 0.2316, 0.0867, 0.8036], ["Ga", 0.3537, 0.5811, 0.8221], ["O", 0.6216, 0.4885, 0.7961], ["Si", 0.066, 0.7009, 0.644], ["O", 0.4704, 0.5278, 0.8931]]}, "structure_after_r2scan": {"lattice_angstrom": [[9.567, 5.524, 0.0], [-9.567, 5.524, 0.0], [0.0, 0.0, 48.762]], "sites_fractional": [["Ga", 0.9957, 0.4933, 0.5752], ["Ga", 0.1576, 0.8217, 0.5777], ["Ga", 0.0023, 0.0001, 0.5728], ["Ga", 0.1665, 0.3325, 0.5762], ["Ga", 0.3337, 0.6644, 0.5763], ["Ga", 0.3368, 0.1613, 0.575], ["Ga", 0.4873, 0.4849, 0.579], ["Ga", 0.6632, 0.8295, 0.5741], ["Ga", 0.5013, 0.0009, 0.5743], ["Ga", 0.6662, 0.3363, 0.5729], ["Ga", 0.828, 0.668, 0.5762], ["Ga", 0.836, 0.1647, 0.575], ["N", 0.1646, 0.6601, 0.5632], ["N", 0.328, 0.9883, 0.563], ["N", 0.1715, 0.1681, 0.5626], ["N", 0.3303, 0.4981, 0.5627], ["N", 0.4983, 0.8329, 0.5624], ["N", 0.4977, 0.3298, 0.5611], ["N", 0.6548, 0.6579, 0.5633], ["N", 0.8316, 0.9966, 0.5612], ["N", 0.6695, 0.1681, 0.5619], ["N", 0.8349, 0.5044, 0.5625], ["N", 0.9987, 0.8303, 0.5621], ["N", 0.9988, 0.3292, 0.5617], ["Ga", 0.1668, 0.666, 0.5229], ["Ga", 0.3319, 0.9978, 0.5226], ["Ga", 0.1681, 0.168, 0.5224], ["Ga", 0.3334, 0.4998, 0.5229], ["Ga", 0.4994, 0.8329, 0.5222], ["Ga", 0.4993, 0.3339, 0.5219], ["Ga", 0.6641, 0.6643, 0.523], ["Ga", 0.8329, 0.9997, 0.5217], ["Ga", 0.6676, 0.1671, 0.5219], ["Ga", 0.8342, 0.5015, 0.5223], ["Ga", 0.0, 0.8323, 0.5223], ["Ga", 0.0002, 0.3329, 0.5221], ["N", 0.0, 0.5, 0.509], ["N", 0.1667, 0.8333, 0.509], ["N", 0.0, 0.0, 0.509], ["N", 0.1667, 0.3333, 0.509], ["N", 0.3333, 0.6667, 0.509], ["N", 0.3333, 0.1667, 0.509], ["N", 0.5, 0.5, 0.509], ["N", 0.6667, 0.8333, 0.509], ["N", 0.5, 0.0, 0.509], ["N", 0.6667, 0.3333, 0.509], ["N", 0.8333, 0.6667, 0.509], ["N", 0.8333, 0.1667, 0.509], ["Ga", 0.0, 0.5, 0.4689], ["Ga", 0.1667, 0.8333, 0.4689], ["Ga", 0.0, 0.0, 0.4689], ["Ga", 0.1667, 0.3333, 0.4689], ["Ga", 0.3333, 0.6667, 0.4689], ["Ga", 0.3333, 0.1667, 0.4689], ["Ga", 0.5, 0.5, 0.4689], ["Ga", 0.6667, 0.8333, 0.4689], ["Ga", 0.5, 0.0, 0.4689], ["Ga", 0.6667, 0.3333, 0.4689], ["Ga", 0.8333, 0.6667, 0.4689], ["Ga", 0.8333, 0.1667, 0.4689], ["N", 0.1667, 0.6667, 0.4557], ["N", 0.3333, 1.0, 0.4557], ["N", 0.1667, 0.1667, 0.4557], ["N", 0.3333, 0.5, 0.4557], ["N", 0.5, 0.8333, 0.4557], ["N", 0.5, 0.3333, 0.4557], ["N", 0.6667, 0.6667, 0.4557], ["N", 0.8333, 1.0, 0.4557], ["N", 0.6667, 0.1667, 0.4557], ["N", 0.8333, 0.5, 0.4557], ["N", 0.0, 0.8333, 0.4557], ["N", 1.0, 0.3333, 0.4557], ["Ga", 0.1667, 0.6667, 0.4156], ["Ga", 0.3333, 1.0, 0.4156], ["Ga", 0.1667, 0.1667, 0.4156], ["Ga", 0.3333, 0.5, 0.4156], ["Ga", 0.5, 0.8333, 0.4156], ["Ga", 0.5, 0.3333, 0.4156], ["Ga", 0.6667, 0.6667, 0.4156], ["Ga", 0.8333, 1.0, 0.4156], ["Ga", 0.6667, 0.1667, 0.4156], ["Ga", 0.8333, 0.5, 0.4156], ["Ga", 0.0, 0.8333, 0.4156], ["Ga", 1.0, 0.3333, 0.4156], ["N", 0.0, 0.5, 0.4025], ["N", 0.1667, 0.8333, 0.4025], ["N", 0.0, 0.0, 0.4025], ["N", 0.1667, 0.3333, 0.4025], ["N", 0.3333, 0.6667, 0.4025], ["N", 0.3333, 0.1667, 0.4025], ["N", 0.5, 0.5, 0.4025], ["N", 0.6667, 0.8333, 0.4025], ["N", 0.5, 0.0, 0.4025], ["N", 0.6667, 0.3333, 0.4025], ["N", 0.8333, 0.6667, 0.4025], ["N", 0.8333, 0.1667, 0.4025], ["Ga", 0.0, 0.5, 0.3624], ["Ga", 0.1667, 0.8333, 0.3624], ["Ga", 0.0, 0.0, 0.3624], ["Ga", 0.1667, 0.3333, 0.3624], ["Ga", 0.3333, 0.6667, 0.3624], ["Ga", 0.3333, 0.1667, 0.3624], ["Ga", 0.5, 0.5, 0.3624], ["Ga", 0.6667, 0.8333, 0.3624], ["Ga", 0.5, 0.0, 0.3624], ["Ga", 0.6667, 0.3333, 0.3624], ["Ga", 0.8333, 0.6667, 0.3624], ["Ga", 0.8333, 0.1667, 0.3624], ["N", 0.1667, 0.6667, 0.3492], ["N", 0.3333, 1.0, 0.3492], ["N", 0.1667, 0.1667, 0.3492], ["N", 0.3333, 0.5, 0.3492], ["N", 0.5, 0.8333, 0.3492], ["N", 0.5, 0.3333, 0.3492], ["N", 0.6667, 0.6667, 0.3492], ["N", 0.8333, 1.0, 0.3492], ["N", 0.6667, 0.1667, 0.3492], ["N", 0.8333, 0.5, 0.3492], ["N", 0.0, 0.8333, 0.3492], ["N", 1.0, 0.3333, 0.3492], ["H", 0.3333, 1.0, 0.3283], ["H", 0.1667, 0.1667, 0.3283], ["H", 0.3333, 0.5, 0.3283], ["H", 0.5, 0.8333, 0.3283], ["H", 0.6667, 0.6667, 0.3283], ["H", 0.6667, 0.1667, 0.3283], ["H", 0.8333, 0.5, 0.3283], ["H", 0.0, 0.8333, 0.3283], ["H", 1.0, 0.3333, 0.3283], ["Ga", 0.0146, 0.5055, 0.0001], ["Ga", 0.1628, 0.8411, 0.9988], ["Ga", 0.9995, 0.0011, 0.9987], ["Ga", 0.1701, 0.336, 0.9993], ["Ga", 0.3204, 0.6697, 0.9967], ["Ga", 0.3335, 0.1674, 0.0045], ["Ga", 0.5037, 0.5099, 0.9981], ["Ga", 0.6675, 0.8391, 0.0013], ["Ga", 0.4886, 0.9784, 0.0004], ["Ga", 0.6716, 0.3329, 0.9994], ["Ga", 0.8339, 0.6698, 0.9997], ["Ga", 0.8374, 0.1728, 0.0023], ["N", 0.1674, 0.6807, 0.0139], ["N", 0.3359, 0.002, 0.0129], ["N", 0.1659, 0.1643, 0.0132], ["N", 0.3364, 0.5072, 0.0113], ["N", 0.5004, 0.8255, 0.0153], ["N", 0.5028, 0.3383, 0.0111], ["N", 0.6701, 0.6716, 0.013], ["N", 0.8365, 0.0034, 0.0137], ["N", 0.6595, 0.1583, 0.0118], ["N", 0.8401, 0.5037, 0.0117], ["N", 0.9941, 0.8353, 0.0135], ["N", 0.0035, 0.3355, 0.0147], ["Ga", 0.1676, 0.6688, 0.0531], ["Ga", 0.3335, 0.9987, 0.0536], ["Ga", 0.1646, 0.166, 0.0535], ["Ga", 0.3342, 0.5025, 0.0519], ["Ga", 0.4999, 0.8316, 0.054], ["Ga", 0.5016, 0.3357, 0.053], ["Ga", 0.6675, 0.6679, 0.053], ["Ga", 0.8339, 0.9999, 0.0534], ["Ga", 0.6651, 0.1647, 0.0527], ["Ga", 0.8358, 0.5017, 0.0525], ["Ga", 0.999, 0.8335, 0.0531], ["Ga", 0.0009, 0.3341, 0.0538], ["N", 0.0, 0.5, 0.0664], ["N", 0.1667, 0.8333, 0.0664], ["N", 0.0, 0.0, 0.0664], ["N", 0.1667, 0.3333, 0.0664], ["N", 0.3333, 0.6667, 0.0664], ["N", 0.3333, 0.1667, 0.0664], ["N", 0.5, 0.5, 0.0664], ["N", 0.6667, 0.8333, 0.0664], ["N", 0.5, 0.0, 0.0664], ["N", 0.6667, 0.3333, 0.0664], ["N", 0.8333, 0.6667, 0.0664], ["N", 0.8333, 0.1667, 0.0664], ["Ga", 0.0, 0.5, 0.1065], ["Ga", 0.1667, 0.8333, 0.1065], ["Ga", 0.0, 0.0, 0.1065], ["Ga", 0.1667, 0.3333, 0.1065], ["Ga", 0.3333, 0.6667, 0.1065], ["Ga", 0.3333, 0.1667, 0.1065], ["Ga", 0.5, 0.5, 0.1065], ["Ga", 0.6667, 0.8333, 0.1065], ["Ga", 0.5, 0.0, 0.1065], ["Ga", 0.6667, 0.3333, 0.1065], ["Ga", 0.8333, 0.6667, 0.1065], ["Ga", 0.8333, 0.1667, 0.1065], ["N", 0.1667, 0.6667, 0.1197], ["N", 0.3333, 1.0, 0.1197], ["N", 0.1667, 0.1667, 0.1197], ["N", 0.3333, 0.5, 0.1197], ["N", 0.5, 0.8333, 0.1197], ["N", 0.5, 0.3333, 0.1197], ["N", 0.6667, 0.6667, 0.1197], ["N", 0.8333, 1.0, 0.1197], ["N", 0.6667, 0.1667, 0.1197], ["N", 0.8333, 0.5, 0.1197], ["N", 0.0, 0.8333, 0.1197], ["N", 1.0, 0.3333, 0.1197], ["Ga", 0.1667, 0.6667, 0.1598], ["Ga", 0.3333, 1.0, 0.1598], ["Ga", 0.1667, 0.1667, 0.1598], ["Ga", 0.3333, 0.5, 0.1598], ["Ga", 0.5, 0.8333, 0.1598], ["Ga", 0.5, 0.3333, 0.1598], ["Ga", 0.6667, 0.6667, 0.1598], ["Ga", 0.8333, 1.0, 0.1598], ["Ga", 0.6667, 0.1667, 0.1598], ["Ga", 0.8333, 0.5, 0.1598], ["Ga", 0.0, 0.8333, 0.1598], ["Ga", 1.0, 0.3333, 0.1598], ["N", 0.0, 0.5, 0.1729], ["N", 0.1667, 0.8333, 0.1729], ["N", 0.0, 0.0, 0.1729], ["N", 0.1667, 0.3333, 0.1729], ["N", 0.3333, 0.6667, 0.1729], ["N", 0.3333, 0.1667, 0.1729], ["N", 0.5, 0.5, 0.1729], ["N", 0.6667, 0.8333, 0.1729], ["N", 0.5, 0.0, 0.1729], ["N", 0.6667, 0.3333, 0.1729], ["N", 0.8333, 0.6667, 0.1729], ["N", 0.8333, 0.1667, 0.1729], ["Ga", 0.0, 0.5, 0.2131], ["Ga", 0.1667, 0.8333, 0.2131], ["Ga", 0.0, 0.0, 0.2131], ["Ga", 0.1667, 0.3333, 0.2131], ["Ga", 0.3333, 0.6667, 0.2131], ["Ga", 0.3333, 0.1667, 0.2131], ["Ga", 0.5, 0.5, 0.2131], ["Ga", 0.6667, 0.8333, 0.2131], ["Ga", 0.5, 0.0, 0.2131], ["Ga", 0.6667, 0.3333, 0.2131], ["Ga", 0.8333, 0.6667, 0.2131], ["Ga", 0.8333, 0.1667, 0.2131], ["N", 0.1667, 0.6667, 0.2262], ["N", 0.3333, 1.0, 0.2262], ["N", 0.1667, 0.1667, 0.2262], ["N", 0.3333, 0.5, 0.2262], ["N", 0.5, 0.8333, 0.2262], ["N", 0.5, 0.3333, 0.2262], ["N", 0.6667, 0.6667, 0.2262], ["N", 0.8333, 1.0, 0.2262], ["N", 0.6667, 0.1667, 0.2262], ["N", 0.8333, 0.5, 0.2262], ["N", 0.0, 0.8333, 0.2262], ["N", 1.0, 0.3333, 0.2262], ["H", 0.3333, 1.0, 0.2471], ["H", 0.1667, 0.1667, 0.2471], ["H", 0.3333, 0.5, 0.2471], ["H", 0.5, 0.8333, 0.2471], ["H", 0.6667, 0.6667, 0.2471], ["H", 0.6667, 0.1667, 0.2471], ["H", 0.8333, 0.5, 0.2471], ["H", 0.0, 0.8333, 0.2471], ["H", 1.0, 0.3333, 0.2471], ["O", 0.0592, 0.6353, 0.7143], ["O", 0.7216, 0.2641, 0.6529], ["O", 0.1847, 0.0251, 0.772], ["O", 0.3196, 0.6063, 0.7213], ["O", 0.2648, 0.0705, 0.7056], ["O", 0.551, 0.1045, 0.6961], ["Ga", 0.9333, 0.3725, 0.8389], ["O", 0.6376, 0.7841, 0.8672], ["O", 0.3038, 0.5628, 0.8613], ["O", 0.3019, 0.8079, 0.854], ["O", 0.6881, 0.7307, 0.92], ["Si", 0.4432, 0.4166, 0.7189], ["O", 0.6579, 0.3512, 0.6104], ["O", 0.8671, 0.0055, 0.7672], ["O", 0.7302, 0.7838, 0.8181], ["O", 0.0681, 0.1484, 0.7203], ["O", 0.857, 0.5068, 0.7523], ["O", 0.7485, 0.2857, 0.9135], ["O", 0.6833, 0.4893, 0.9247], ["Si", 0.6391, 0.8417, 0.8356], ["O", 0.8005, 0.1019, 0.7047], ["Ga", 0.2259, 0.6883, 0.7344], ["O", 0.4879, 0.772, 0.822], ["O", 0.8318, 0.1346, 0.6138], ["O", 0.1122, 0.7635, 0.6134], ["O", 0.5394, 0.3498, 0.7128], ["O", 0.7477, 0.2644, 0.8396], ["O", 0.5587, 0.0428, 0.9322], ["O", 0.1856, 0.6709, 0.9098], ["Si", 0.764, 0.407, 0.9342], ["Ga", 0.3452, 0.2713, 0.6345], ["O", 0.4871, 0.0673, 0.8431], ["Ga", 0.8799, 0.0439, 0.7314], ["O", 0.1225, 0.1197, 0.817], ["Si", 0.3338, 0.6937, 0.6449], ["Ga", 0.4427, 0.1885, 0.6942], ["O", 0.7066, 0.3409, 0.9636], ["Ga", 0.0139, 0.1376, 0.6353], ["O", 0.9564, 0.5251, 0.8802], ["O", 0.8786, 0.1833, 0.9652], ["Ga", 0.4558, 0.9187, 0.6879], ["Ga", 0.7445, 0.2212, 0.6889], ["O", 0.0182, 0.0223, 0.8704], ["O", 0.9142, 0.5884, 0.6519], ["Ga", 0.3053, 0.7087, 0.882], ["O", 0.147, 0.91, 0.9662], ["Si", 0.0766, 0.9195, 0.8776], ["O", 0.8521, 0.3814, 0.706], ["Ga", 0.0024, 0.86, 0.9436], ["O", 0.0271, 0.8566, 0.9084], ["Si", 0.5761, 0.7078, 0.8962], ["O", 0.3169, 0.4791, 0.7948], ["Ga", 0.1438, 0.246, 0.6868], ["O", 0.9687, 0.5461, 0.829], ["O", 0.2524, 0.9694, 0.8182], ["O", 0.8026, 0.6828, 0.6129], ["Ga", 0.4264, 0.4039, 0.7866], ["O", 0.6726, 0.9039, 0.9633], ["O", 0.0535, 0.8665, 0.7326], ["O", 0.4721, 0.7662, 0.9079], ["O", 0.1576, 0.6059, 0.6491], ["O", 0.3876, 0.2362, 0.7998], ["O", 0.3813, 0.8493, 0.6542], ["Ga", 0.7379, 0.698, 0.7206], ["O", 0.2707, 0.3007, 0.8694], ["Ga", 0.6631, 0.5847, 0.8301], ["O", 0.7006, 0.007, 0.834], ["Si", 0.9296, 0.612, 0.8551], ["Ga", 0.7813, 0.5792, 0.7737], ["O", 0.6585, 0.9985, 0.6573], ["O", 0.997, 0.9991, 0.6103], ["O", 0.3868, 0.6164, 0.6667], ["Si", 0.3755, 0.461, 0.8679], ["Si", 0.6898, 0.1198, 0.9114], ["O", 0.8299, 0.6983, 0.9601], ["Ga", 0.8427, 0.8461, 0.6265], ["O", 0.2473, 0.9984, 0.8722], ["O", 0.385, 0.8249, 0.9704], ["O", 0.812, 0.8773, 0.7103], ["O", 0.8128, 0.6053, 0.7057], ["Ga", 0.8214, 0.8427, 0.7827], ["O", 0.6763, 0.8649, 0.6128], ["Ga", 0.5427, 0.1868, 0.6309], ["Si", 0.0335, 0.532, 0.909], ["Si", 0.8893, 0.5274, 0.7192], ["O", 0.1176, 0.8298, 0.6657], ["O", 0.1322, 0.5198, 0.971], ["O", 0.1811, 0.2964, 0.9634], ["Si", 0.4385, 0.6527, 0.6987], ["O", 0.7146, 0.6925, 0.7577], ["O", 0.3554, 0.6692, 0.6136], ["Ga", 0.1629, 0.0635, 0.7354], ["O", 0.8786, 0.9612, 0.6561], ["Ga", 0.0713, 0.414, 0.6363], ["O", 0.1799, 0.177, 0.6544], ["O", 0.4619, 0.2412, 0.6581], ["Ga", 0.7458, 0.9431, 0.6825], ["O", 0.7667, 0.5696, 0.8557], ["O", 0.5482, 0.5585, 0.9618], ["O", 0.3085, 0.8504, 0.7121], ["Ga", 0.4992, 0.8651, 0.9411], ["O", 0.5565, 0.0353, 0.6125], ["O", 0.4795, 0.5129, 0.8408], ["Si", 0.3213, 0.9597, 0.8472], ["O", 0.5497, 0.8223, 0.6982], ["O", 0.6504, 0.0726, 0.8806], ["O", 0.93, 0.7548, 0.788], ["Ga", 0.1391, 0.8379, 0.702], ["Ga", 0.0972, 0.822, 0.7686], ["O", 0.9549, 0.4375, 0.6122], ["O", 0.0529, 0.3957, 0.9131], ["O", 0.3675, 0.1444, 0.6115], ["Ga", 0.1039, 0.1843, 0.8504], ["Si", 0.6812, 0.0083, 0.625], ["O", 0.5407, 0.5895, 0.7091], ["Si", 0.6806, 0.6132, 0.9417], ["O", 0.9418, 0.9848, 0.959], ["O", 0.1966, 0.7359, 0.7678], ["O", 0.3966, 0.3923, 0.7499], ["Si", 0.8257, 0.0321, 0.9506], ["O", 0.9306, 0.5257, 0.934], ["O", 0.7973, 0.0592, 0.9195], ["O", 0.4188, 0.4261, 0.6134], ["O", 0.0204, 0.2805, 0.6639], ["O", 0.0438, 0.3074, 0.8446], ["Ga", 0.8084, 0.4313, 0.6338], ["Ga", 0.0926, 0.3728, 0.9471], ["Si", 0.6463, 0.1067, 0.8484], ["O", 0.318, 0.3726, 0.6972], ["O", 0.1232, 0.3119, 0.6136], ["O", 0.0195, 0.779, 0.8583], ["Si", 0.2404, 0.097, 0.8034], ["Ga", 0.3631, 0.5915, 0.8227], ["O", 0.6292, 0.4971, 0.7968], ["Si", 0.0715, 0.7049, 0.6442], ["O", 0.4765, 0.5394, 0.894]]}, "definitions": "The barrier for holes is the channel's valence edge less the insulator's, and that for electrons is the insulator's conduction edge less the channel's. By our own rule, the glass's valence edge passes over one filled level for every 20 anions, which in oxides usually puts it 0.2 to 0.7 eV under the highest, and with nitrogen can put it further. Its conduction edge passes over up to as many empty levels that are spread over fewer than ten atoms.", "run_times": ["r²SCAN and HSE06 on the channel's crystal (4 atoms): 11 s on 16 vCPUs (Intel Xeon).", "melt, quench and vibrations of the glass with PET-MAD, 6 runs (116 atoms): 2,761 to 3,453 s each on 4 vCPUs (AMD EPYC).", "r²SCAN relaxation of the glass in the DFT code, 6 runs (116 atoms): 217 to 787 s each on 16 vCPUs (AMD EPYC, Intel Xeon).", "levels of the glass in the DFT code, once with HSE06 and twice with dielectric-dependent PBE0, 6 runs (116 atoms): 516 to 884 s each on 16 vCPUs (AMD EPYC, Intel Xeon).", "melt and quench of the insulator on the channel with PET-MAD, 10 runs (304 atoms): 851 to 1,774 s each on 16 vCPUs (AMD EPYC, Intel Xeon).", "r²SCAN relaxation of the stack in the DFT code, 10 runs (394 atoms): 406 to 622 s each on 16 vCPUs (AMD EPYC, Intel Xeon)."]}